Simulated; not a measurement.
{"formula": "PaSnN", "space_group": "P4/nmm", "property": "magnetic ground state among collinear orders", "method": {"name": "r²SCAN", "program": "dft", "known_error": "On compounds of Ce, Yb and the actinides in our tests, it told rightly whether a magnet has a net moment or is an antiferromagnet in 29 of 41, and gave moments to 30 of 43 that have no magnetic order. Its competing phases and elements may have used any of our builds. Put on one zero, their energies agreed within 0.13 meV per atom in nine of ten, but about one magnetic run in fifty ended in another state."}, "notes": ["The moments are spins alone, and a site's is that within a sphere whose radius is about 0.4 of its atom's shortest bond.", "The values with spin–orbit coupling rest on a further run, with no atom moved and the spins started along c. All the others leave it out.", "The polarisation is averaged over about 0.1 eV.", "Few compounds of Pa have been made, so a missing competing phase is likelier than usual.", "A partly filled 5f shell has several states in r²SCAN, and a calculation can end in one that is up to 0.1 eV per atom above the lowest, with another gap and another ranking of the magnetic orders. In our tests, r²SCAN's volumes for metals with moments on uranium, plutonium or americium ran from 6% too small to 15% too large.", "DFT can miss strong correlation in the 5f bands of protactinium, so the real states at the Fermi level may be quite different.", "r²SCAN can give a metal moments that are too large, or that the real one lacks, and can choose the wrong order."], "caution": "Some of these results are doubtful; see the notes after them.", "values": {"magnetic_order": "ferromagnetic", "kind_of_order_is_decided_in_this_method": true, "net_moment_μB_per_formula_unit": 0.76, "magnetisation_T": 0.15, "site_moments_μB": {"Pa": 0.39}, "spin_polarisation_at_fermi_level_percent": 77, "with_spin_orbit": {"sizes_of_spin_moments_μB": {"Pa": 0.33}, "net_spin_moment_μB_per_formula_unit": 0.66}, "without_it_on_the_same_k_points": {"sizes_of_spin_moments_μB": {"Pa": 0.37}, "net_spin_moment_μB_per_formula_unit": 0.71}, "list_of_orders": [{"order": "parallel spins", "energy_meV_per_magnetic_atom": 0}, {"order": "spins opposed in all of the Pa–Pa pairs at 3.62 Å and none at 6.17 Å", "energy_meV_per_magnetic_atom": 5.2}, {"order": "spins opposed in none of the Pa–Pa pairs at 3.62 Å and all at 6.17 Å", "energy_meV_per_magnetic_atom": 33}, {"order": "spins opposed in all of the Pa–Pa pairs at 3.62 Å and all at 6.17 Å", "energy_meV_per_magnetic_atom": 33}]}, "structure": {"origin_choice": 2, "cell": {"a": 3.955, "c": 7.805}, "sites": [["Pa", "2c", 0.25, 0.25, 0.1476], ["Sn", "2c", 0.25, 0.25, 0.5829], ["N", "2a", 0.75, 0.25, 0]], "relaxed_in": "r²SCAN", "starting_structure": "a guess, made by putting other elements into another crystal's structure, and relaxing or resizing it with learned potentials"}, "ground_state": {"method": "r²SCAN", "program": "dft", "energy_above_hull_meV_per_atom": 3}, "notes_on_the_results": {"notes": ["By their coarse meshes of k-points, the list's energies can be several meV off.", "The moments on protactinium are the spins alone, without the orbital moment, which opposes the spin and is usually as large or larger. The real moments on protactinium, and their order, may be quite different, and in many such metals they vanish.", "This is the lowest state found from eight collinear starts. The list's distances and energies, per Pa, are from rougher runs with fewer k-points, on the structure relaxed from parallel spins. With the full k-points, and relaxed only where that promised a gain, the best other state lies 4.5 meV per Pa higher. The list leaves out further states, from +34 up."]}}